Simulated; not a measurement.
{"formula": "Cu2GeSe4", "space_group": "I-42m", "property": "optical response and colour of a metal", "method": {"name": "r²SCAN", "program": "dft", "known_error": "In our tests on 21 metals, its reflectance near 633 nm missed the measured one by 4 percentage points in the median, but by 19 to 28 in copper, TiN and AuAl₂, and in an earlier test by 38 in VN."}, "notes": ["The spectrum is that of independent particles, without local fields or spin–orbit coupling. The free electrons' damping isn't calculated, but taken as 0.1 eV. The transitions between bands are smeared by 0.1 eV, and their lifetimes, which would smooth peaks and dips, are left out.", "A reflectance is a flat surface's at normal incidence, and the colour is that of its mirror reflection in daylight. They and ε are means over polarisations. The film is free-standing and has that mean ε, and the sunlight is AM1.5G. The sphere is far smaller than the wavelength, and a value for a range is a mean over photon energy. The dip is the lowest clear local minimum from 390 to 750 nm, and its place is only rough.", "r²SCAN puts the filled d bands of Cu too high, so any transitions from them begin too low, in a true metal by some tenths of an eV.", "The lowest plasmon is taken as the first energy at which ε₁ rises through zero with an ε₂ under 2, or under 5 if that zero is sharp. The strongest peak of energy loss can lie far higher."], "values": {"unscreened_plasma_energy_of_free_electrons_eV": 3.24, "polarisation_of_plasmon_and_onset": "none, as they are those of the mean ε", "lowest_plasmon_eV": 1.77, "interband_onset_eV": null, "width_of_clear_window_above_plasmon_eV": 0.0, "reflectance_percent": {"450 nm": 17, "550 nm": 18, "633 nm": 10, "650 nm": 8}, "permittivity_at_633_nm": {"ε1": 2.3, "ε2": 1.7}, "dip_in_reflectance": {"wavelength_nm": 660, "reflectance_percent": 8}, "interband_ε2": {"0.5 eV": 45, "0.75 eV": 20, "1 eV": 9.7, "1.25 eV": 3.9, "1.5 eV": 1.7, "2 eV": 1.8, "3 eV": 2.7, "5 eV": 8.9}, "colour_CIELAB": {"L*": 48, "a*": -11, "b*": -1, "C*": 11}, "sunlight_absorbed_by_an_opaque_piece_percent": 56, "daylight_through_a_10_nm_film_percent": 73, "width_of_hyperbolic_range_eV": 0.0, "absorption_of_a_small_sphere_in_water_um2_per_um3": {"400 to 700 nm": 12, "700 to 1350 nm": 27}, "mean_interband_ε2_from_800_to_2500_nm": 13}, "structure": {"cell": {"a": 5.496, "c": 10.462}, "sites": [["Cu", "4d", 0, 0.5, 0.25], ["Ge", "2a", 0, 0, 0], ["Se", "8i", 0.2401, 0.2401, 0.3784]], "relaxed_in": "r²SCAN", "starting_structure": "a calculated one from the Materials Project"}, "ground_state": {"method": "r²SCAN", "program": "dft", "energy_above_hull_meV_per_atom": 67, "magnetic_order": "none"}, "notes_on_the_results": {"notes": ["The free electrons' plasma energy is 3.24 eV (3.2 across c and 3.3 along c). With the transitions between bands, the lowest plasmon lies at 1.77 eV, where the mean ε₁ rises through zero and ε₂, with the free electrons' part, is 1.6. By axis, the lowest plasmons are: 1.79 eV across c and 1.75 eV along c.", "Up to 8 eV, the mean ε₂ of the transitions between bands has local peaks of 6.2 at 3.6 eV and 8.9 at 5.0 eV. It is already over 1 at 0.3 eV, the lowest energy that is looked at, so no onset is given. It is over 1 at the plasmon, so no clear window, in which it would stay under 1, opens there.", "At 633 nm, depending on the polarisation, it reflects 10% across c and 8% along c, a contrast of 3 points by the unrounded values.", "Between 0.5 and 5 eV, a small sphere of it in water absorbs with its most prominent peak at 1.50 eV, where its cross-section for each volume is 76 μm² per μm³ and ε is −3.0 + 1.9i for the polarisation that absorbs most. The sphere's plasmon needs ε₁ near −3.5 and a small ε₂.", "From 7.70 eV to 8 eV, the highest that is looked at, ε₁ is negative for one polarisation and positive for another, and that is the widest of several such stretches. But to count as hyperbolic it has to be larger in size than ε₂ in both, and no such range is 0.05 eV wide. Within that stretch it comes nearest at 7.99 eV, where ε is −1.1 + 5.9i across c and 0.73 + 5.3i along c."]}, "run_times": {"this_property": ["r²SCAN single point with independent-particle optics (7 atoms, 432 k-points, 104 bands, k·p interpolation between the k-points): 38 s on 4 vCPUs (AMD EPYC)."]}}